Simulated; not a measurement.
{"formula": "Mg10Ir19B16", "space_group": "I-43m", "property": "surface energy and work function", "of": {"face": "(2 1 1)", "terminations": ["2 B, with Mg6Ir2 at 0.41 Å beneath it as cut", "B, with B at 0.22 Å and Mg2Ir2 at 0.87 Å beneath it as cut"]}, "method": {"name": "r²SCAN on a slab", "program": "dft", "known_error": "In our r²SCAN tests, work functions were 0.2 eV too low on average and up to 0.7 (37 faces of 16 crystals), and five elements' mean surface energies within 21% of measurement; compounds' are untested."}, "notes": ["The surface stress is rough: in our test on one face of a metal, it went from 0.8 to 1.9 N/m with the mesh and the thickness.", "The cut parts a slightly buckled plane of atoms, and a face that ends in the whole plane can have very different values.", "The slab's two sides differ, so its energy and stress are their means, and any pair of numbers is in the order of the terminations.", "The slab is bare and stoichiometric. A learned potential (PET-OMat) chose its cut and starting positions, from which r²SCAN relaxed it, with its middle held. A reconstruction may have been missed, and no other thickness was tried.", "The values leave out spin–orbit coupling."], "structure": {"cell": {"a": 10.568}, "sites": [["Mg", "8c", 0.1676, 0.1676, 0.1676], ["Mg", "12e", 0.3459, 0, 0], ["Ir", "2a", 0, 0, 0], ["Ir", "12d", 0.25, 0.5, 0], ["Ir", "24g", 0.2481, 0.2481, 0.4304], ["B", "8c", 0.3886, 0.3886, 0.3886], ["B", "24g", 0.1634, 0.1634, 0.5879]], "relaxed_in": "r²SCAN", "starting_structure": "a calculated one from the Materials Project", "slab": {"atoms": 135, "thickness_A": 12.9, "surface_cell": {"a": 9.15, "b": 14.95, "gamma": 90.0}}}, "values": {"mean_surface_energy_J_per_m2": 1.93, "work_function_eV": [4.15, 4.63], "mean_tensile_surface_stress_averaged_over_directions_N_per_m": 1.1, "outer_atoms_move_out_from_slab_middle_A": [{"B": -0.26}, {"B": -0.3}]}, "ground_state": {"method": "r²SCAN", "program": "dft", "energy_above_hull_meV_per_atom": 0, "magnetic_order": "none"}, "notes_on_the_results": {"notes": ["The cut breaks 19.7 Mg–Ir (2.81 to 3.10 Å), 10.2 Ir–B (2.04 to 2.17 Å), 7.3 Ir–Ir (2.72 to 2.73 Å), 5.1 Mg–B (2.54 to 2.66 Å) and 5.1 Mg–Mg (3.13 to 3.26 Å) bonds per nm², besides 8.0 Mg–B (2.99 to 3.07 Å) contacts, for the two new faces together."]}, "run_times": {"this_property": ["The learned potential PET-OMat, first guess at the structure, which DFT may not use (45 atoms): 9 s on 4 vCPUs (Intel Xeon).", "The learned potential PET-OMat, screening and relaxations of candidate slabs, 4 runs: from 2.1 min (at most 112 atoms, 1 face) to 6.5 min (at most 191 atoms, 4 faces) on 16 vCPUs (AMD EPYC), summing to 14 min.", "r²SCAN relaxation in a fixed cell, 4 runs (cell with vacuum): from 2.2 min (90 atoms, 16 k-points, 7 steps) to 4.1 min (135 atoms, 12 k-points, 8 steps) on 16 vCPUs (AMD EPYC), summing to 11 min.", "r²SCAN single point, 7 runs: from 96 s (45 atoms, 384 k-points) to 4.2 min (45 atoms, 468 k-points) on 16 vCPUs, summing to 19 min.", "Together these used 12 vCPU-hours.", "These runs were for 4 cuts of its faces together."]}}